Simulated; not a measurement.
{"formula": "V6GeAs", "space_group": "Pm-3", "property": "optical response and colour of a metal", "method": {"name": "r²SCAN", "program": "dft", "known_error": "In our tests on 21 metals, its reflectance near 633 nm missed the measured one by 4 percentage points in the median, but by 19 to 28 in copper, TiN and AuAl₂, and in an earlier test by 38 in VN."}, "notes": ["The spectrum is that of independent particles, without local fields or spin–orbit coupling. The free electrons' damping isn't calculated, but taken as 0.1 eV. The transitions between bands are smeared by 0.1 eV, and their lifetimes, which would smooth peaks and dips, are left out.", "A reflectance is a flat surface's at normal incidence, and the colour is that of its mirror reflection in daylight. They and ε are means over polarisations. The film is free-standing and has that mean ε, and the sunlight is AM1.5G. The sphere is far smaller than the wavelength, and a value for a range is a mean over photon energy.", "The lowest plasmon is taken as the first energy at which ε₁ rises through zero with an ε₂ under 2, or under 5 if that zero is sharp. The strongest peak of energy loss can lie far higher. Over 8 eV ε₁ often grazes zero, so the plasmon can be many eV wide, and another zero could have counted. Its energy hasn't been tested against measurement."], "structure": {"cell": {"a": 4.721}, "sites": [["V", "6f", 0.2523, 0, 0.5], ["Ge", "1a", 0, 0, 0], ["As", "1b", 0.5, 0.5, 0.5]], "relaxed_in": "r²SCAN", "starting_structure": "a calculated one, made by putting other elements into a structure from the Materials Project or the Crystallography Open Database and relaxing it with the learned potential PET-OMat"}, "values": {"unscreened_plasma_energy_of_free_electrons_eV": 3.21, "lowest_plasmon_eV": 21.18, "interband_onset_eV": null, "reflectance_percent": {"450 nm": 60, "550 nm": 61, "633 nm": 61, "650 nm": 60}, "permittivity_at_633_nm": {"ε1": 3.7, "ε2": 35}, "interband_ε2": {"0.5 eV": 64, "0.75 eV": 46, "1 eV": 39, "1.25 eV": 45, "1.5 eV": 39, "2 eV": 35, "3 eV": 21, "5 eV": 8.1}, "colour_CIELAB": {"L*": 82, "a*": 1, "b*": 1, "C*": 1}, "sunlight_absorbed_by_an_opaque_piece_percent": 38, "daylight_through_a_10_nm_film_percent": 14, "absorption_of_a_small_sphere_in_water_um2_per_um3": {"400 to 700 nm": 9.9, "700 to 1350 nm": 3.3}, "mean_interband_ε2_from_800_to_2500_nm": 45}, "ground_state": {"method": "r²SCAN", "program": "dft", "energy_above_hull_meV_per_atom": 0, "magnetic_order": "none"}, "notes_on_the_results": {"notes": ["The mean ε₁ first rises through zero at 0.68 eV, but with an ε₂ of 55 that is too damped to count as a plasmon. The lowest zero that is sharp, or has little loss, is the plasmon at 21.18 eV.", "Up to 8 eV, the mean ε₂ of the transitions between bands has a local peak of 9.5 at 7.3 eV. It is already over 1 at 0.3 eV, the lowest energy that is looked at, so no onset is given. A clear window, in which it stays under 1 just above the plasmon, is looked for only where the plasmon lies under 5 eV.", "The absorption of a small sphere of it in water has no strong, clear peak between 0.5 and 5 eV, but rises to 61 μm² per μm³ by 5 eV. The sphere's plasmon needs ε₁ near −3.5 and a small ε₂."]}, "run_times": {"this_property": ["r²SCAN single point with independent-particle optics (8 atoms, 9×9×9 k-mesh, 64 empty bands, k·p interpolation between the k-points): 4.1 min on 4 vCPUs (AMD EPYC)."]}}